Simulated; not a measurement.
{"formula": "RbKMnF6", "space_group": "F-43m", "property": "relaxed structure and formation energy", "method": {"name": "r²SCAN+U (U = 1.7 eV on Mn)", "program": "dft", "known_error": "On oxides and halides with a U in our tests, it missed measured formation enthalpies by 0.03 eV per atom and volumes by 1% on average. Its competing phases and elements may have used any of our builds. Put on one zero, their energies agreed within 0.13 meV per atom in nine of ten, but about one magnetic run in fifty ended in another state."}, "notes": ["A learned potential took the relaxation's first steps, and DFT finished it. No distortion of lower symmetry was looked for, except any that an order of spins or orbitals brings, so the crystal may be unstable against one.", "The hull is built from a list of measured and predicted phases of these elements, in the same method. Most of those were relaxed by a learned potential and then loosely by DFT, which in a few left the potential's cell as it was.", "The energies of the metals with a U, and of O₂, F₂ and Cl₂, each have a shift that is fitted to measured formation enthalpies.", "In our tests on fluorides of Cr and Co, the method favoured the metal's higher valence by about 0.2 eV per metal atom, which bears on the energy above the hull.", "The formation energy is relative to bcc Rb, bcc K, Mn's fitted energy and F₂'s fitted energy.", "Our list of phases has no other structure of this formula, so none was compared.", "The relaxed crystal is itself among the listed phases, one from the Materials Project.", "In our tests on five chlorides and bromides, the gap in r²SCAN with a U was up to 1.5 eV too narrow. We have tested no fluoride, whose gap may be several eV too narrow.", "r²SCAN+U can choose the wrong magnetic order, or give one to a crystal that really has none."], "caution": "Some of these results are doubtful; see the notes after them.", "structure": {"cell": {"a": 8.319}, "sites": [["Rb", "4a", 0, 0, 0], ["K", "4b", 0.5, 0.5, 0.5], ["Mn", "4c", 0.25, 0.25, 0.25], ["F", "24g", 0.0322, 0.25, 0.25]], "relaxed_in": "r²SCAN+U (U = 1.7 eV on Mn)", "before_relaxation": {"source": "a calculated one from the Materials Project", "space_group": "F-43m", "cell": {"a": 8.544}, "sites": [["Rb", "4a", 0, 0, 0], ["K", "4b", 0.5, 0.5, 0.5], ["Mn", "4c", 0.25, 0.25, 0.25], ["F", "24g", 0.0335, 0.25, 0.25]]}}, "values": {"formation_energy_eV_per_atom": -2.931, "energy_above_hull_meV_per_atom": 7, "band_gap_eV": 4.08, "gap_is_direct": true, "least_direct_gap_eV": 4.08, "density_g_per_cm3": 3.39, "volume_Å3_per_atom": 16.0, "magnetic_order": "ferromagnetic", "kind_of_order_is_decided_in_this_method": false, "net_moment_μB_per_formula_unit": 3.0, "dimensions_of_bonding": 3, "is_polar": false, "nearest_neighbours_Å": {"Mn–F": 1.81, "K–F": 2.95, "Rb–F": 2.95}, "neighbours": {"Rb": "12 F at 2.95 Å [RbF₁₂ cuboctahedron]", "K": "12 F at 2.95 Å [KF₁₂ cuboctahedron]", "Mn": "6 F at 1.81 Å [MnF₆ octahedron]", "F": "1 Mn at 1.81 Å, 2 Rb at 2.95 Å and 2 K at 2.95 Å"}, "shortest_distances_of_other_pairs_Å": {"Rb–Mn": 3.6, "K–Mn": 3.6}, "lowest_mixture_of_other_formulas": [{"formula": "K2MnF6", "space_group": "P6_3mc", "share_of_atoms": 0.5, "formation_energy_eV_per_atom": -2.936, "structure_is_from": "the Materials Project"}, {"formula": "Rb2MnF6", "space_group": "Fm-3m", "share_of_atoms": 0.5, "formation_energy_eV_per_atom": -2.939, "structure_is_from": "the Materials Project"}], "energy_above_that_mixture_meV_per_atom": 7}, "notes_on_the_results": {"notes": ["Another state ties with parallel spins, which are shown by convention.", "The lowest orders that were compared lie within 1 meV per magnetic atom of each other, so in this method the crystal would order only below about 10 K, if at all, unless other pairs of spins couple more strongly.", "The magnetic order is undecided, since the lowest states are too close to rank with confidence.", "The gap depends on the order: in r²SCAN+U and on the same k-points, another state, with opposed spins and no net moment, has a gap that is 0.07 eV wider.", "Occupations of the d shells' natural orbitals, out of 1 for each spin, with U = 1.7 eV on Mn: Mn, majority 0.99 × 3, 0.41 × 2 and minority 0.30 × 2, 0.13 × 3.", "The band gap is direct, at X. Both edges of the gap belong to the majority spin."]}, "run_times": {"relaxation_and_ground_state": ["r²SCAN+U single point, 6 runs (spin-polarised): from 9 s (9 atoms, 4×4×4 k-mesh, light settings) to 23 s (18 atoms, 32 k-points, light settings) on 4 vCPUs (Intel Xeon), summing to 98 s.", "r²SCAN+U single point (18 atoms, 216 k-points, spin-polarised): 9 s on 16 vCPUs (AMD EPYC).", "r²SCAN+U relaxation (9 atoms, 4×4×4 k-mesh, spin-polarised, 5 steps): 27 s on 4 vCPUs (Intel Xeon).", "r²SCAN+U single point (9 atoms, 4×4×4 k-mesh, light settings): 9 s on 4 vCPUs (Intel Xeon).", "r²SCAN+U single point with band energies, 3 runs (9 atoms, 432 k-points, spin-polarised): from 18 s (bands at 11 k-points) to 29 s (bands at 32 k-points) on 4 vCPUs (Intel Xeon), summing to 74 s.", "Together these used 16 vCPU-minutes."]}}